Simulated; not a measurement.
{"formula": "ZrCoSn", "space_group": "P-62m", "property": "magnetocrystalline anisotropy and orbital moments", "method": {"name": "r²SCAN with spin–orbit coupling, in the projected form, by second variation, summed by tetrahedra, without the spins' canting", "program": "dft", "known_error": "On 20 ferromagnetic metals in our tests, given their measured structures and orders, it had the measured easy direction for 16 and the anisotropy constant within a factor of two for 10, but another order can reverse its sign. r²SCAN has no unique form for spins that can tilt. On 60 random magnets with small cells, in the DFT code but with smearing, older PAW data and coarser k-meshes, the spin–orbit part in its multicollinear form, which we trust less, differed from the projected form's by a median of 21%, and had the other sign for 6."}, "notes": ["These values belong to the calculated collinear order, which may well not be the real one, and another order would have others.", "The anisotropy is for 0 K, and includes the dipolar energy. We haven't tested the orbital moments against measurements.", "The remaining notes are on the crystal's structure and ground state.", "r²SCAN puts the magnetic metals Cr, Fe and Co too low in energy beside many of their compounds, so one that has been made can seem unstable, most of all where that element is among its competing phases.", "r²SCAN can give a metal moments that are too large, or that the real one lacks, and can choose the wrong order."], "values": {"anisotropy_constant_MJ_per_m3": -0.098, "anisotropy_energy_meV_per_magnetic_atom": -0.048, "easy_plane_at_right_angles_to": "c", "direction_is_clear_of_the_k_point_error": true, "orbital_moments_μB": {"spins along c": {"Co2": 0.051}, "spins along a": {"Co2": 0.064}}}, "structure": {"cell": {"a": 7.137, "c": 3.598}, "sites": [["Zr", "3f", 0.3945, 0, 0], ["Co", "1a", 0, 0, 0], ["Co", "2d", "1/3", "2/3", 0.5], ["Sn", "3g", 0.736, 0, 0.5]], "relaxed_in": "r²SCAN", "starting_structure": "a guess, made by putting other elements into another crystal's structure, and relaxing or resizing it with learned potentials"}, "ground_state": {"method": "r²SCAN", "program": "dft", "energy_above_hull_meV_per_atom": 20, "magnetic_order": "antiferromagnetic"}, "notes_on_the_results": {"notes": ["In the calculated order, spins are parallel out to 3.60 Å, and opposed in all of the Co2–Co2 pairs at 4.12 Å and in all at 5.47 Å. An element's sites are numbered as they come in the structure. The real crystal's pattern can be another.", "Spin–orbit coupling is added to the collinear state by second variation. In r²SCAN the spin moments within atomic spheres are Co2 ±1.33 μB.", "The spins lie in the plane at right angles to c. Along c they cost 0.048 meV per magnetic atom more, so K = −0.098 MJ/m³, to within about 0.013 from the k-points and how they are summed.", "In meV per magnetic atom, the energy along a less that along c is made of −0.054 from spin–orbit coupling in second variation with smearing, −0.001 from removing the smearing and +0.007 from the dipolar fields between the atoms (without a sample's shape). Half the change in each element's spin–orbit energy is Zr −0.001, Co −0.096, Sn +0.045. That splits what two elements cause together equally between them, and would add up to the first part if second order were exact.", "Orbital moments are means over a site's atoms, projected on orthogonalised (Löwdin) atomic orbitals, in second variation, and positive where parallel to the atom's spin.", "The dipolar part is summed over the spin density of the run without spin–orbit coupling. It leaves out each atom's field on itself, taking an atom to be all the points that lie nearest to it.", "In its projected form, r²SCAN sees the spin density only along the direction that is being tested, so a tilt of the spins away from that direction has no exchange field. Symmetry lets the spins cant when they lie along some of these directions. The projected form leaves out the energy of that canting, which can exceed the whole anisotropy, and reverse its sign.", "The finest k-mesh has 1,296 points. The directions' energies are summed on it by tetrahedra, which have no smearing but converge more slowly with the k-mesh. The density, the spin and orbital moments and the elements' shares have a Gaussian smearing of 0.1 eV. The PAW data and the cutoff, of 561 eV, are the defaults of the DFT code.", "The remaining notes are on the crystal's structure and ground state.", "The crystal's relaxation began in space group P-62c with 18 atoms in the primitive cell, and ended within 0.03 Å of the higher symmetry of space group P-62m."]}, "run_times": {"this_property": ["r²SCAN single point (18 atoms, 162 k-points, spin-polarised): 44 s on 8 vCPUs (Intel Xeon).", "NumPy and SciPy, dipolar sum over the spin density: 8 s on 8 vCPUs (Intel Xeon).", "r²SCAN single point with force-theorem magnetic anisotropy, continued from the converged state (18 atoms, 162 k-points, 1,296-point k-mesh for the non-self-consistent bands, spin-polarised): 8.0 min on 8 vCPUs (Intel Xeon).", "Together these used 71 vCPU-minutes."]}}